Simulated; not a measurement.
{"formula": "CaCd2As2", "space_group": "P-3m1", "property": "Bader charges", "method": {"name": "r²SCAN, with Bader's analysis of the density", "program": "our DFT code", "known_error": "In our tests on over 100 crystals, our DFT code's and VASP's mean charges of an element differed by 0.01 e in the median, and by about 0.3 e at most, in perchlorates, where our DFT code's match a calculation with all the electrons."}, "notes": ["A Bader charge is not an oxidation state: in a salt it's usually smaller, and in an alloy it also counts how the atoms share the space.", "Our own script averages the atoms' charges, and gives any maximum of the density on a bond between two like atoms of a non-metal or metalloid to those atoms."], "values": {"mean_charges_e": {"Ca": 1.46, "Cd": 0.5, "As": -1.24}, "mean_basin_volumes_Å3": {"Ca": 14.5, "Cd": 21.4, "As": 31.9}}, "structure": {"cell": {"a": 4.408, "c": 7.195}, "sites": [["Ca", "1a", 0, 0, 0], ["Cd", "2d", "1/3", "2/3", 0.3662], ["As", "2d", "1/3", "2/3", 0.7625]], "relaxed_in": "r²SCAN", "starting_structure": "a measured one from the Crystallography Open Database"}, "ground_state": {"method": "r²SCAN", "program": "our DFT code", "energy_above_hull_meV_per_atom": 0, "magnetic_order": "none"}, "notes_on_the_results": {"notes": ["The remaining notes are on the crystal's structure and ground state.", "At its size, the gap in r²SCAN is typically 20 to 40% too narrow, by our tests, and can be under half the real one."]}, "run_times": {"this_property": ["Our DFT code, r²SCAN single point with Bader charges (5 atoms, 450 k-points): 11 s on 4 vCPUs (Intel Xeon)."]}}